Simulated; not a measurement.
{"formula": "Sc2Pd3Zn2", "space_group": "C2/m", "property": "optical response and colour of a metal", "method": {"name": "r²SCAN", "program": "dft", "known_error": "In our tests on 21 metals, its reflectance near 633 nm missed the measured one by 4 percentage points in the median, but by 19 to 28 in copper, TiN and AuAl₂, and in an earlier test by 38 in VN."}, "notes": ["The spectrum is that of independent particles, without local fields or spin–orbit coupling. The free electrons' damping isn't calculated, but taken as 0.1 eV. The transitions between bands are smeared by 0.1 eV, and their lifetimes, which would smooth peaks and dips, are left out.", "A reflectance is a flat surface's at normal incidence, and the colour is that of its mirror reflection in daylight. They and ε are means over polarisations. The film is free-standing and has that mean ε, and the sunlight is AM1.5G. The sphere is far smaller than the wavelength, and a value for a range is a mean over photon energy. The dip is the lowest clear local minimum from 390 to 750 nm, and its place is only rough.", "The lowest plasmon is taken as the first energy at which ε₁ rises through zero with an ε₂ under 2, or under 5 if that zero is sharp. The strongest peak of energy loss can lie far higher. Over 8 eV ε₁ often grazes zero, so the plasmon can be many eV wide, and another zero could have counted. Its energy hasn't been tested against measurement."], "structure": {"cell": {"a": 7.885, "b": 4.598, "c": 7.501, "beta": 121.28}, "sites": [["Sc", "4i", 0.2519, 0, 0.8306], ["Pd", "2a", 0, 0, 0], ["Pd", "4i", 0.4595, 0, 0.2686], ["Zn", "4i", 0.196, 0, 0.3966]], "relaxed_in": "r²SCAN", "starting_structure": "a calculated one from the Alexandria database"}, "values": {"unscreened_plasma_energy_of_free_electrons_eV": 4.32, "least_unscreened_plasma_energy_over_polarisations_eV": 3.71, "polarisation_of_plasmon_and_onset": "in the direction in which the crystal conducts best", "lowest_plasmon_eV": 10.87, "interband_onset_eV": null, "reflectance_percent": {"450 nm": 38, "550 nm": 47, "633 nm": 58, "650 nm": 59}, "permittivity_at_633_nm": {"ε1": -6.0, "ε2": 13}, "dip_in_reflectance": {"wavelength_nm": 390, "reflectance_percent": 33}, "interband_ε2": {"0.5 eV": 58, "0.75 eV": 41, "1 eV": 35, "1.25 eV": 27, "1.5 eV": 20, "2 eV": 12, "3 eV": 8.2, "5 eV": 11}, "plasmonic_quality_−ε1/ε2_at_633_nm": 0.47, "colour_CIELAB": {"L*": 75, "a*": 5, "b*": 12, "C*": 13}, "sunlight_absorbed_by_an_opaque_piece_percent": 41, "daylight_through_a_10_nm_film_percent": 40, "width_of_hyperbolic_range_eV": 0.0, "absorption_of_a_small_sphere_in_water_um2_per_um3": {"400 to 700 nm": 24, "700 to 1350 nm": 5.8}, "mean_interband_ε2_from_800_to_2500_nm": 34}, "ground_state": {"method": "r²SCAN", "program": "dft", "energy_above_hull_meV_per_atom": 43, "magnetic_order": "none"}, "notes_on_the_results": {"notes": ["The free electrons' plasma energy is 4.32 eV (4.9 at 5° from c, 4.2 along b and 3.7 nearly perpendicular to the bc plane). The plasmon is given for light polarised in the direction in which the crystal conducts best. That polarisation's ε₁ first rises through zero at 2.56 eV, but with an ε₂ of 8.6 that is too damped to count as a plasmon. The lowest zero that is sharp, or has little loss, is the plasmon at 10.87 eV.", "Up to 8 eV, the mean ε₂ of the transitions between bands has a local peak of 13 at 4.3 eV. For light polarised in the direction in which the crystal conducts best, the ε₂ of the transitions between bands is already over 1 at 0.3 eV, the lowest energy that is looked at, so no onset is given. A clear window, in which it stays under 1 just above the plasmon, is looked for only where the plasmon lies under 5 eV.", "At 633 nm, by axis, ε is −8.9 + 12i at 8° from a, −4.8 + 16i along b and −4.4 + 11i nearly perpendicular to the ab plane. Depending on the polarisation, the reflectance runs from 54 to 64%, a contrast of 10 points.", "The absorption of a small sphere of it in water has no strong, clear peak between 0.5 and 5 eV, but rises to 49 μm² per μm³ by 5 eV. The sphere's plasmon needs ε₁ near −3.5 and a small ε₂.", "From 2.26 eV to 2.94 eV, ε₁ is negative for one polarisation and positive for another, and that is the widest of several such stretches. But to count as hyperbolic it has to be larger in size than ε₂ in both, and no such range is 0.05 eV wide. Within that stretch it comes nearest at 2.60 eV, where ε is −1.5 + 9.8i at 17° from a and 1.5 + 8.3i along b."]}, "run_times": {"this_property": ["r²SCAN single point with independent-particle optics (7 atoms, 576 k-points, 144-point k-mesh for the optics, 112 bands, k·p interpolation between the k-points): 76 s on 4 vCPUs (AMD EPYC)."]}}